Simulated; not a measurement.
{"formula": "ScPdAu", "space_group": "Cmcm", "property": "electric field gradients and quadrupole couplings", "method": {"name": "r²SCAN", "program": "our DFT code", "known_error": "These runs use's own PAW data, which differ from the ground state's."}, "notes": ["The gradients are for atoms at rest. Vzz is the tensor's principal value of largest size. A coupling is the size of eQVzz/h, for the isotope's tabulated quadrupole moment Q (Stone, IAEA, INDC(NDS)-0833, 2021).", "Spin–orbit coupling is left out, which can move the gradients at and beside Au. In our tests it moved some heavy elements' by next to nothing, and Bi's in Bi₂Se₃ by over half."], "caution": "Some of these results are doubtful; see the notes after them.", "structure": {"cell": {"a": 4.518, "b": 8.497, "c": 5.553}, "sites": [["Sc", "4c", 0, 0.31, 0.25], ["Pd", "4a", 0, 0, 0], ["Au", "4c", 0, 0.631, 0.25]], "relaxed_in": "r²SCAN", "starting_structure": "a calculated one from the Alexandria database"}, "values": {"sites": {"Sc": {"Vzz_1e21_V_per_m2": 1.99, "asymmetry": 0.74, "isotope": "45Sc", "quadrupole_coupling_size_MHz": 10.6, "highest_NQR_line_MHz": 2.13}, "Pd": {"Vzz_1e21_V_per_m2": 5.85, "asymmetry": 0.63, "isotope": "105Pd", "quadrupole_coupling_size_MHz": 93.4, "highest_NQR_line_MHz": 26.3}, "Au": {"Vzz_1e21_V_per_m2": -23.2, "asymmetry": 0.05, "Vzz_axis": "along a", "isotope": "197Au", "quadrupole_coupling_size_MHz": 307, "highest_NQR_line_MHz": 154}}}, "ground_state": {"method": "r²SCAN", "program": "our DFT code", "energy_above_hull_meV_per_atom": 85, "magnetic_order": "none"}, "notes_on_the_results": {"notes": ["By Löwdin's projections in our DFT code, Au's d orbitals hold 9.59 electrons, and dxy + dx²−y² − (dxz + dyz)/2 − dz² is +0.01, with z along the axis of Vzz. These counts move charge from anions to cations, so they compare only between sites with like neighbours, and to about 0.03 electron. A positive imbalance makes Vzz more positive, but uneven p orbitals, which aren't counted, often outweigh it.", "The gradient at Pd is what is left of large parts that cancel. In our repeats of gradients over 0.3 × 10²¹ V/m² that passed our other checks, our DFT code's and VASP's sizes differed by over a quarter at 3 of 36 sites of Pd.", "The gradient at Au is less sure than the known error says. Those of linear gold(I) were 11 to 38% too small, and those of square-planar gold(III) up to 1.9 mm/s off, most of all where the measured one is near zero.", "At Sc and Pd, a coarser mesh of k-points may change the gradient by up to a quarter, or by 0.04 × 10²¹ V/m² where it is small."]}, "run_times": {"this_property": ["Our DFT code, r²SCAN single point with electric field gradients (6 atoms, 3,840 k-points): 2.0 min on 4 vCPUs (Intel Xeon).", "Our DFT code, r²SCAN single point with electric field gradients on a coarser k-mesh as a check (6 atoms, 1,944 k-points): 65 s on 4 vCPUs (Intel Xeon).", "Our DFT code, r²SCAN single point (6 atoms, 864 k-points): 41 s on 4 vCPUs (Intel Xeon).", "Together these used 15 vCPU-minutes."]}}